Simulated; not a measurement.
{"conductor": "NiSi2 (fluorite)", "space_group": "Fm-3m (225)", "shape": "a free-standing wire along [110]", "atoms_in_the_bare_cut's_repeat": "Ni8Si16", "nominal_diameter_nm_at_r²SCAN's_lattice": 1.02, "series": ["The wires of NiSi2 (fluorite) along [110]"], "about": "The ballistic conductance counts the channels that are open along the current, with the atoms at rest. It's the most that this perfect periodic structure could pass, with ideal contacts, and isn't a resistivity: a real line conducts far less once it's longer than a mean free path, and roughness can scatter its surface's states most.", "method": "Plane-wave PAW DFT in VASP, in r²SCAN, PBEsol and RPBE, at 450 eV, with the datasets Si and Ni, about 11 Å of vacuum and no dipole correction. The structure is r²SCAN's, and in PBEsol and RPBE it's scaled evenly to that method's own bulk volume, without being relaxed again. The self-consistent run, which gives the work function, has a Gaussian smearing of 0.06 eV, and k-points that span 60 Å or more. In its fixed potential we took the bands and their slopes at 51 k-points in r²SCAN, on a mesh that is 3 times as fine near the Fermi level. Our own script then continued each level linearly across its cell of that mesh, found the chemical potential at 300 K, and averaged the number of open channels over the electrons' energies. The bulk's values are calculated likewise, along the same direction. The nominal diameter and cross-section are those of a cylinder that holds the conductor's atoms at the bulk's mean volume for an atom. The excess energy is at 0 K, over as much of the bulk crystal as its atoms make. 1 fΩ m² is 10⁻¹⁵ Ω m², and one quantum is 77.5 µS.", "structure_found_by": "Of the round cuts of about this diameter through the crystal, we took the one that breaks the fewest bonds for its girth and keeps near the formula, by a count of bonds and not by DFT. It keeps r²SCAN's bulk lattice along its axis, in the shortest repeat. PBEsol relaxed all its atoms, both as cut and from a shaken start with no symmetry. The shaken one ended no lower, to within 8 meV, so r²SCAN then relaxed the other. Longer repeats and other packings weren't searched, so it needn't be the lowest form, and a real wire might reconstruct or break up. r²SCAN's relaxation has 0.1 eV of smearing, and k-points that span 40 Å or more. With those it also tried a start with parallel moments and one with mixed signs. No moment of 0.1 μB stayed that lowers the cell by 3 meV, so the final runs start with no spin. r²SCAN was also searched again with its final run's settings, from parallel and mixed moments, and the lowest settled state is taken if it's over 3 meV lower, in that method alone and with no further relaxation.", "tests": "Our sums gave free electrons' exact conductance within 1% in one, two and three dimensions, but they can miscount at a node or a small gap, usually upwards, unless the mesh there is very fine. Several metals' bulk conductances are within about 1% of those that a second code, our DFT code, gave by another method, and CoSi's and CuAl2's within 3%. A finer mesh moved most tested bulks' by at most about 1%. In six wires, of Cu, Ru, Mo, NiAl, CoSi and NbAs, a cutoff of 600 eV, 5 Å more vacuum or denser k-points in the self-consistent run moved r²SCAN's conductance by at most 1.3%, its excess energy by 0.2% and its work function by 0.09 eV (2%). Two other settings matter more. ", "lab_check": "The conductance hasn't been checked against measurements. The work functions missed our check, on 24 clean faces of ten elements, in films of 1.5 nm or more, against Derry, Kern and Worth's recommended values (as arXiv:1902.07811 quotes them). On average r²SCAN's were 0.28 eV (5.9%) off, PBEsol's 0.20 eV (4.2%) and RPBE's 0.41 eV (8.7%), mostly too low, where our mark was 5%. Their changes between faces were 38 to 43% off, against a mark of 35%, though about 89% had the right sign.", "results": {"r²SCAN": {"ballistic_conductance_along": {"[110]": {"in_quanta_of_2e2_over_h": 5.83, "per_area_of_the_cross_section_per_fOhm_m2": 0.551, "the_bulk's_per_fOhm_m2": 0.551, "over_the_bulk's": 0.999, "quanta_with_the_chemical_potential_shifted_by_eV": {"-0.2": 5.89, "-0.1": 5.79, "+0.1": 6.38, "+0.2": 6.28}, "conductivity_over_the_bulk's_if_all_states_had_one_lifetime": 1.0}}, "density_of_states_at_the_chemical_potential_per_eV_and_atom_of_the_conductor": 0.286, "the_bulk's_density_of_states": 0.272, "work_function_eV": 4.82, "excess_energy_eV_per_atom": 0.489, "excess_energy_per_nominal_surface_J_m2": 1.54}, "PBEsol": {"lengths_scaled_by": 1.0016, "ballistic_conductance_along": {"[110]": {"in_quanta_of_2e2_over_h": 6.11, "per_area_of_the_cross_section_per_fOhm_m2": 0.576, "the_bulk's_per_fOhm_m2": 0.584, "over_the_bulk's": 0.987, "quanta_with_the_chemical_potential_shifted_by_eV": {"-0.2": 6.1, "-0.1": 5.98, "+0.1": 6.74, "+0.2": 7.0}, "conductivity_over_the_bulk's_if_all_states_had_one_lifetime": 1.0}}, "density_of_states_at_the_chemical_potential_per_eV_and_atom_of_the_conductor": 0.295, "the_bulk's_density_of_states": 0.29, "work_function_eV": 4.77, "excess_energy_eV_per_atom": 0.509, "excess_energy_per_nominal_surface_J_m2": 1.6}, "RPBE": {"lengths_scaled_by": 1.0172, "ballistic_conductance_along": {"[110]": {"in_quanta_of_2e2_over_h": 6.01, "per_area_of_the_cross_section_per_fOhm_m2": 0.549, "the_bulk's_per_fOhm_m2": 0.595, "over_the_bulk's": 0.922, "quanta_with_the_chemical_potential_shifted_by_eV": {"-0.2": 5.94, "-0.1": 6.17, "+0.1": 6.28, "+0.2": 7.13}, "conductivity_over_the_bulk's_if_all_states_had_one_lifetime": 0.931}}, "density_of_states_at_the_chemical_potential_per_eV_and_atom_of_the_conductor": 0.269, "the_bulk's_density_of_states": 0.3, "work_function_eV": 4.66, "excess_energy_eV_per_atom": 0.384, "excess_energy_per_nominal_surface_J_m2": 1.17}}, "agreement_on_the_conductance_per_area": {"[110]": {"range_across_methods_as_percent_of_their_mean": 5, "it_is": "within 3% of the bulk's in at least one method"}}, "inside_the_wire": {"about": "In r²SCAN. The shares of the conductance along [110] weigh each state by its projections on the atoms' spheres, which favour d orbitals.", "a_bond_joins_atoms_of_the_ideal_cut_within_A": 2.8, "percent_of_the_bulk's_bonds_lost": 22, "mean_change_in_a_bond's_length_percent": -1.5, "widest_distance_across_between_nuclei_A": 9.3, "percent_of_atoms_that_lost_a_bond": 71, "percent_of_the_conductance_on_those": 89}, "structure_in_r²SCAN": {"repeat_A": [[3.8064, 0.0, 0.0]], "currents'_directions": {"[110]": [1.0, 0.0, 0.0]}, "atoms_A": [["Ni", 0.0, 5.155, 9.103], ["Si", 1.903, 6.263, 9.887], ["Si", 1.903, 4.05, 8.321], ["Si", 0.0, 7.379, 8.294], ["Si", 0.0, 5.179, 6.733], ["Si", 0.0, 5.132, 11.47], ["Si", 0.0, 2.928, 9.913], ["Ni", 1.903, 8.402, 9.082], ["Ni", 1.903, 6.215, 12.174], ["Ni", 1.903, 4.079, 6.047], ["Ni", 1.903, 1.915, 9.104], ["Ni", 0.0, 7.332, 6.029], ["Si", 1.903, 8.334, 6.803], ["Si", 1.903, 8.435, 11.423], ["Si", 1.903, 6.234, 5.317], ["Ni", 0.0, 2.98, 12.177], ["Si", 1.903, 4.044, 12.866], ["Si", 0.0, 9.444, 9.838], ["Si", 1.903, 1.861, 6.772], ["Si", 1.903, 1.944, 11.38], ["Si", 0.0, 7.277, 12.901], ["Si", 0.0, 2.899, 5.447], ["Si", 0.0, 0.956, 8.194], ["Ni", 0.0, 9.362, 12.079]]}, "run_times": ["r²SCAN relaxation of a bulk crystal, in VASP, 2 runs (3 atoms): 15 to 37 s each on 16 vCPUs (Intel Xeon).", "r²SCAN bands of a bulk crystal, in VASP (3 atoms): 272 s on 32 vCPUs (AMD EPYC).", "PBEsol relaxation of a bulk crystal, in VASP, 2 runs (3 atoms): 10 to 131 s each on 16 vCPUs (AMD EPYC, Intel Xeon).", "PBEsol bands of a bulk crystal, in VASP (3 atoms): 109 s on 32 vCPUs (AMD EPYC).", "RPBE relaxation of a bulk crystal, in VASP, 2 runs (3 atoms): 12 to 18 s each on 16 vCPUs (AMD EPYC).", "RPBE bands of a bulk crystal, in VASP (3 atoms): 127 s on 32 vCPUs (AMD EPYC).", "PBEsol relaxation of a wire, in VASP, 2 runs (24 atoms): 350 to 369 s each on 32 vCPUs (AMD EPYC).", "r²SCAN relaxation of a wire, in VASP (24 atoms): 489 s on 32 vCPUs (AMD EPYC).", "r²SCAN single point of a wire, in VASP, 4 runs (24 atoms): 360 to 667 s each on 32 vCPUs (AMD EPYC).", "r²SCAN bands of a wire, in VASP (24 atoms): 3,575 s on 32 vCPUs (Intel Xeon).", "r²SCAN single point of a bulk crystal, in VASP (3 atoms): 157 s on 16 vCPUs (Intel Xeon).", "PBEsol bands of a wire, in VASP (24 atoms): 659 s on 32 vCPUs (AMD EPYC).", "PBEsol single point of a bulk crystal, in VASP (3 atoms): 83 s on 16 vCPUs (AMD EPYC).", "RPBE bands of a wire, in VASP (24 atoms): 946 s on 32 vCPUs (AMD EPYC).", "RPBE single point of a bulk crystal, in VASP (3 atoms): 55 s on 16 vCPUs (AMD EPYC)."]}